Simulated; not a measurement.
{"formula": "TlBiHgTe3", "space_group": "Cmcm", "property": "orbital make-up of the electronic states", "method": {"name": "r²SCAN+rVV10, with Löwdin's projections of the states", "program": "our DFT code", "known_error": "In our tests on 61 crystals, our DFT code and VASP agreed within 0.05 eV on a centre and 1 point on a share nine times in ten, but another choice of orbitals often changes a share by 10 to 60% of itself, and typically moves a centre by 0.1 eV, or by 0.3 for an early metal's d and 0.7 for a metal's p."}, "notes": ["Our DFT code projects the states on free atoms' orbitals, made orthogonal by Löwdin's method, and our own script averages over energy, so counts and shares are approximate.", "A shell's centre is the mean energy of the middle 80% of its filled states, over all its element's atoms, and its marks are the means around their 10% and 90% points. Its count includes its share of the bonds, so a formally empty shell has one too.", "Energies are from the valence-band top, and states are counted down to −17 eV. A shell may have gaps between its marks, so its centre is a mean and needn't be a level. Weight in a distant band can pull a mark far out, and the centre too.", "The shares of the highest filled and the lowest empty state are means over any states that are degenerate with them. Those within 0.3 eV can differ, since a flatter band nearby can outweigh that state.", "The rest of the states lies in shells that aren't named, such as most elements' outer s, or in no orbital, as between the atoms. Most metals' empty p shells aren't projected on, so their neighbours' counts and shares take in part of that weight.", "The remaining notes are on the crystal's structure and ground state.", "The ground state's two gaps alone don't show whether spin–orbit coupling has inverted the bands.", "Without spin–orbit coupling, the gap in r²SCAN+rVV10 of a compound of Pb, Bi or Po can be far wider than the real one, as it is in PbTe and Bi₂Te₃.", "With spin–orbit coupling a gap in r²SCAN+rVV10 is usually too narrow, unless the bands are inverted, so it needn't be nearer the real one than the gap without."], "structure": {"cell": {"a": 4.548, "b": 14.716, "c": 11.721}, "sites": [["Tl", "4c", 0, 0.2439, 0.25], ["Bi", "4a", 0, 0, 0], ["Hg", "4c", 0, 0.5447, 0.25], ["Te", "4c", 0, 0.9195, 0.25], ["Te", "8f", 0, 0.3551, 0.5459]], "relaxed_in": "r²SCAN+rVV10", "starting_structure": "a calculated one from the Open Quantum Materials Database"}, "values": {"filled_shells": {"Tl 6s": {"electrons_per_atom": 1.9, "centre_eV": -4.8, "lower_mark_eV": -6.2, "upper_mark_eV": -1.3}, "Tl 6p": {"electrons_per_atom": 1.1, "centre_eV": null, "lower_mark_eV": null, "upper_mark_eV": -0.9}, "Bi 6s": {"electrons_per_atom": 2.0, "centre_eV": -10.65, "lower_mark_eV": -12.5, "upper_mark_eV": -4.8}, "Bi 6p": {"electrons_per_atom": 2.6, "centre_eV": null, "lower_mark_eV": null, "upper_mark_eV": -1.5}, "Hg 5d": {"electrons_per_atom": 9.9, "centre_eV": -6.86, "lower_mark_eV": -7.1, "upper_mark_eV": -6.3}, "Te 5s": {"electrons_per_atom": 1.9, "centre_eV": -10.54, "lower_mark_eV": -12.0, "upper_mark_eV": -6.8}, "Te 5p": {"electrons_per_atom": 4.5, "centre_eV": -1.89, "lower_mark_eV": -5.1, "upper_mark_eV": -0.5}}, "shares_within_0.3_eV_of_the_valence_band_top_percent": {"Te 5p": 85, "Tl 6s": 5, "Bi 6s": 3, "Bi 6p": 2, "Hg 5d": 1, "Tl 6p": 1, "Te 5s": 1, "the rest": 3}, "shares_within_0.3_eV_of_the_conduction_band_bottom_percent": {"Bi 6p": 53, "Te 5p": 14, "Te 5s": 3, "Tl 6p": 1, "Hg 5d": 1, "the rest": 27}, "shares_of_the_highest_filled_state_percent": {"Te 5p": 87, "Bi 6s": 9, "Tl 6p": 1, "Hg 5d": 1, "the rest": 1}, "shares_of_the_lowest_empty_state_percent": {"Bi 6p": 58, "Te 5p": 7, "Te 5s": 3, "Hg 5d": 1, "the rest": 31}}, "ground_state": {"method": "r²SCAN+rVV10", "program": "our DFT code", "energy_above_hull_meV_per_atom": 21, "magnetic_order": "none"}, "notes_on_the_results": {"notes": ["Part of Tl 6p lies far down, among the s bands, which pull its lower mark down to −11.1 eV, and can pull its centre too, which comes out at −3.77 eV, so neither is given as a value.", "Part of Bi 6p lies far down, among the s bands, which pull its lower mark down to −9.2 eV, and can pull its centre too, which comes out at −3.43 eV, so neither is given as a value.", "These states are calculated without spin–orbit coupling, which would split Bi 6p, Hg 5d, Te 5p and Tl 6p, and could mix or swap the make-up of the band edges."]}, "run_times": {"this_property": ["Our DFT code, r²SCAN+rVV10 single point with density of states (12 atoms, 147 k-points, 845-point k-mesh for the density of states): 84 s on 16 vCPUs (Intel Xeon)."]}}